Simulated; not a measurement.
{"material": "amorphous Zr₀.₆Ti₀.₄O₁.₂₂N₀.₅₂ on GaN", "family": "amorphous insulators on GaN and silicon carbide", "design": {"channel": "GaN", "host": "Zr", "guest": "Ti", "share": 0.4, "nitrogen": 0.3}, "what": "one periodic stack of amorphous Zr₀.₆Ti₀.₄O₁.₂₂N₀.₅₂ and GaN(0001), with two interfaces", "formula": "Ga120Ti16Zr24H18N144O53", "method": "Quenched from the melt with the learned potential PET-MAD, and partly relaxed in r²SCAN with the channel's inner planes held. The barriers use this stack's line-up, HSE06 edges for the channel, and dielectric-dependent PBE0 edges for the vibrating glass. The channel is two mirrored halves, whose backs are capped with hydrogen and face each other across a gap.", "check_against_measurements": {"summary": "Barriers for holes were compared with 18 photoemission values from three groups, mostly of simple oxides on GaN. A change of insulator within one group's values was 0.63 eV off, against 1.03 eV for predicting no change, but among the metal oxides alone it was hardly better than predicting no change. Barriers for electrons failed the same check (1.6 eV off, no better than no change), and oxynitrides, the interface's own dipole and the other properties are unchecked.", "properties": {"barrier for holes": {"bar": "missed, with an error in a change of 0.63 eV, where 0.5 was allowed and predicting no change gives 1.03", "least_change_taken_as_resolved": "0.65 eV"}}, "failed": {"barrier for electrons": "an error in a change of 1.63 eV, against a bar of 0.50 and 1.60 for predicting no change"}}, "known_limit": "Against 12 measured cases on GaN and SiC, ten of this method's conduction edges were within about 0.8 eV, as often high as low. MgO's was about 3 eV too low, and that of an oxide of Al and Ti 1.5 eV too high. So a change in the barrier for electrons between insulators was no better than predicting none.", "caveats": ["By our own rule, a cell is partly crystallised if its cations' strongest Bragg peak is over half a perfect crystal's. Glassy ones have 0.15 to 0.4 of it, and some lie between.", "The hybrid's gaps of these glasses can miss those of real films by about 2 eV either way. Silica's is 9.9 eV against a measured 8.9 (Afanas'ev and Stesmans, 2000), and MgO's barriers on GaN are 2.3 eV for holes and 0.1 for electrons, against a measured 1.2 and 2.8 (Supardan and colleagues, 2019)."], "against_photoemission": "This very pair wasn't compared. In the check's ZrO₂ on GaN, the insulator's conduction edge over the channel's valence edge is 0.32 eV below one group's measured value, and the barrier for holes is 0.75 eV above one group's measured value. Nitrogen moves the valence edge, and this design may miss by another amount.", "quench_ps": 13.8, "partly_crystallised": false, "strongest_bragg_peak_of_the_cations": 0.253, "barriers_ev": {"electrons": 0.326, "holes": 0.109}, "r2scan_gap_at_one_k_point_ev": 2.089, "largest_force_left_ev_angstrom": 0.12, "structure_from_learned_potential": {"lattice_angstrom": [[9.567, 5.524, 0.0], [-9.567, 5.524, 0.0], [0.0, 0.0, 44.453]], "sites_fractional": [["Ga", 0.0027, 0.5036, 0.6331], ["Ga", 0.1616, 0.836, 0.6272], ["Ga", 0.9942, 0.003, 0.6285], ["Ga", 0.1635, 0.3359, 0.6326], ["Ga", 0.333, 0.6721, 0.6318], ["Ga", 0.3314, 0.1719, 0.631], ["Ga", 0.4986, 0.5043, 0.631], ["Ga", 0.6634, 0.8395, 0.6327], ["Ga", 0.4973, 0.0028, 0.6301], ["Ga", 0.6682, 0.3368, 0.6306], ["Ga", 0.832, 0.6667, 0.6286], ["Ga", 0.8338, 0.1725, 0.6299], ["N", 0.1656, 0.6695, 0.6168], ["N", 0.3321, 0.0052, 0.6163], ["N", 0.1645, 0.1695, 0.6168], ["N", 0.3306, 0.5039, 0.6173], ["N", 0.4971, 0.8366, 0.6164], ["N", 0.5008, 0.3368, 0.6171], ["N", 0.6653, 0.6722, 0.6177], ["N", 0.8278, 0.0036, 0.6157], ["N", 0.6645, 0.1683, 0.6169], ["N", 0.8351, 0.5005, 0.6163], ["N", 0.995, 0.8361, 0.6148], ["N", 0.0002, 0.338, 0.6165], ["Ga", 0.1665, 0.6658, 0.5728], ["Ga", 0.3339, 0.0013, 0.5723], ["Ga", 0.1667, 0.1676, 0.5727], ["Ga", 0.3325, 0.5004, 0.5732], ["Ga", 0.4996, 0.8334, 0.5728], ["Ga", 0.5004, 0.3338, 0.5729], ["Ga", 0.6661, 0.6678, 0.5731], ["Ga", 0.8318, 0.0001, 0.5723], ["Ga", 0.6666, 0.1668, 0.5726], ["Ga", 0.8343, 0.4996, 0.5726], ["Ga", 0.9991, 0.8337, 0.5715], ["Ga", 0.0005, 0.3343, 0.5729], ["N", 0.0, 0.5, 0.5584], ["N", 0.1667, 0.8333, 0.5584], ["N", 0.0, 0.0, 0.5584], ["N", 0.1667, 0.3333, 0.5584], ["N", 0.3333, 0.6667, 0.5584], ["N", 0.3333, 0.1667, 0.5584], ["N", 0.5, 0.5, 0.5584], ["N", 0.6667, 0.8333, 0.5584], ["N", 0.5, 0.0, 0.5584], ["N", 0.6667, 0.3333, 0.5584], ["N", 0.8333, 0.6667, 0.5584], ["N", 0.8333, 0.1667, 0.5584], ["Ga", 0.0, 0.5, 0.5143], ["Ga", 0.1667, 0.8333, 0.5143], ["Ga", 0.0, 0.0, 0.5143], ["Ga", 0.1667, 0.3333, 0.5143], ["Ga", 0.3333, 0.6667, 0.5143], ["Ga", 0.3333, 0.1667, 0.5143], ["Ga", 0.5, 0.5, 0.5143], ["Ga", 0.6667, 0.8333, 0.5143], ["Ga", 0.5, 0.0, 0.5143], ["Ga", 0.6667, 0.3333, 0.5143], ["Ga", 0.8333, 0.6667, 0.5143], ["Ga", 0.8333, 0.1667, 0.5143], ["N", 0.1667, 0.6667, 0.4999], ["N", 0.3333, 1.0, 0.4999], ["N", 0.1667, 0.1667, 0.4999], ["N", 0.3333, 0.5, 0.4999], ["N", 0.5, 0.8333, 0.4999], ["N", 0.5, 0.3333, 0.4999], ["N", 0.6667, 0.6667, 0.4999], ["N", 0.8333, 1.0, 0.4999], ["N", 0.6667, 0.1667, 0.4999], ["N", 0.8333, 0.5, 0.4999], ["N", 0.0, 0.8333, 0.4999], ["N", 1.0, 0.3333, 0.4999], ["Ga", 0.1667, 0.6667, 0.4559], ["Ga", 0.3333, 1.0, 0.4559], ["Ga", 0.1667, 0.1667, 0.4559], ["Ga", 0.3333, 0.5, 0.4559], ["Ga", 0.5, 0.8333, 0.4559], ["Ga", 0.5, 0.3333, 0.4559], ["Ga", 0.6667, 0.6667, 0.4559], ["Ga", 0.8333, 1.0, 0.4559], ["Ga", 0.6667, 0.1667, 0.4559], ["Ga", 0.8333, 0.5, 0.4559], ["Ga", 0.0, 0.8333, 0.4559], ["Ga", 1.0, 0.3333, 0.4559], ["N", 0.0, 0.5, 0.4415], ["N", 0.1667, 0.8333, 0.4415], ["N", 0.0, 0.0, 0.4415], ["N", 0.1667, 0.3333, 0.4415], ["N", 0.3333, 0.6667, 0.4415], ["N", 0.3333, 0.1667, 0.4415], ["N", 0.5, 0.5, 0.4415], ["N", 0.6667, 0.8333, 0.4415], ["N", 0.5, 0.0, 0.4415], ["N", 0.6667, 0.3333, 0.4415], ["N", 0.8333, 0.6667, 0.4415], ["N", 0.8333, 0.1667, 0.4415], ["Ga", 0.0, 0.5, 0.3975], ["Ga", 0.1667, 0.8333, 0.3975], ["Ga", 0.0, 0.0, 0.3975], ["Ga", 0.1667, 0.3333, 0.3975], ["Ga", 0.3333, 0.6667, 0.3975], ["Ga", 0.3333, 0.1667, 0.3975], ["Ga", 0.5, 0.5, 0.3975], ["Ga", 0.6667, 0.8333, 0.3975], ["Ga", 0.5, 0.0, 0.3975], ["Ga", 0.6667, 0.3333, 0.3975], ["Ga", 0.8333, 0.6667, 0.3975], ["Ga", 0.8333, 0.1667, 0.3975], ["N", 0.1667, 0.6667, 0.3831], ["N", 0.3333, 1.0, 0.3831], ["N", 0.1667, 0.1667, 0.3831], ["N", 0.3333, 0.5, 0.3831], ["N", 0.5, 0.8333, 0.3831], ["N", 0.5, 0.3333, 0.3831], ["N", 0.6667, 0.6667, 0.3831], ["N", 0.8333, 1.0, 0.3831], ["N", 0.6667, 0.1667, 0.3831], ["N", 0.8333, 0.5, 0.3831], ["N", 0.0, 0.8333, 0.3831], ["N", 1.0, 0.3333, 0.3831], ["H", 0.3333, 1.0, 0.3601], ["H", 0.1667, 0.1667, 0.3601], ["H", 0.3333, 0.5, 0.3601], ["H", 0.5, 0.8333, 0.3601], ["H", 0.6667, 0.6667, 0.3601], ["H", 0.6667, 0.1667, 0.3601], ["H", 0.8333, 0.5, 0.3601], ["H", 0.0, 0.8333, 0.3601], ["H", 1.0, 0.3333, 0.3601], ["Ga", 0.0029, 0.4966, 0.004], ["Ga", 0.1698, 0.8272, 0.9986], ["Ga", 0.0013, 0.9985, 0.9993], ["Ga", 0.1649, 0.3296, 0.0008], ["Ga", 0.3326, 0.6649, 0.9991], ["Ga", 0.3323, 0.1578, 0.0024], ["Ga", 0.499, 0.4956, 0.0004], ["Ga", 0.6646, 0.8289, 0.0014], ["Ga", 0.5038, 0.9959, 0.9972], ["Ga", 0.6661, 0.3283, 0.0019], ["Ga", 0.8344, 0.6617, 0.0006], ["Ga", 0.8328, 0.1627, 0.9979], ["N", 0.17, 0.6659, 0.016], ["N", 0.3364, 0.9928, 0.0143], ["N", 0.1667, 0.163, 0.0148], ["N", 0.3329, 0.4977, 0.0134], ["N", 0.4998, 0.83, 0.0146], ["N", 0.4987, 0.3295, 0.0149], ["N", 0.6671, 0.662, 0.0143], ["N", 0.8341, 0.9966, 0.0136], ["N", 0.6671, 0.1614, 0.014], ["N", 0.8314, 0.4958, 0.0153], ["N", 0.0018, 0.8311, 0.0131], ["N", 0.9973, 0.326, 0.0153], ["Ga", 0.1682, 0.6678, 0.0589], ["Ga", 0.3342, 0.9981, 0.0581], ["Ga", 0.1664, 0.1661, 0.0586], ["Ga", 0.3332, 0.5004, 0.058], ["Ga", 0.4995, 0.8333, 0.0581], ["Ga", 0.4999, 0.3331, 0.0588], ["Ga", 0.6669, 0.6662, 0.0585], ["Ga", 0.8338, 0.0002, 0.058], ["Ga", 0.6665, 0.1648, 0.058], ["Ga", 0.8328, 0.4996, 0.059], ["Ga", 0.001, 0.8335, 0.0578], ["Ga", 0.9991, 0.3314, 0.0588], ["N", 0.0, 0.5, 0.0728], ["N", 0.1667, 0.8333, 0.0728], ["N", 0.0, 0.0, 0.0728], ["N", 0.1667, 0.3333, 0.0728], ["N", 0.3333, 0.6667, 0.0728], ["N", 0.3333, 0.1667, 0.0728], ["N", 0.5, 0.5, 0.0728], ["N", 0.6667, 0.8333, 0.0728], ["N", 0.5, 0.0, 0.0728], ["N", 0.6667, 0.3333, 0.0728], ["N", 0.8333, 0.6667, 0.0728], ["N", 0.8333, 0.1667, 0.0728], ["Ga", 0.0, 0.5, 0.1169], ["Ga", 0.1667, 0.8333, 0.1169], ["Ga", 0.0, 0.0, 0.1169], ["Ga", 0.1667, 0.3333, 0.1169], ["Ga", 0.3333, 0.6667, 0.1169], ["Ga", 0.3333, 0.1667, 0.1169], ["Ga", 0.5, 0.5, 0.1169], ["Ga", 0.6667, 0.8333, 0.1169], ["Ga", 0.5, 0.0, 0.1169], ["Ga", 0.6667, 0.3333, 0.1169], ["Ga", 0.8333, 0.6667, 0.1169], ["Ga", 0.8333, 0.1667, 0.1169], ["N", 0.1667, 0.6667, 0.1313], ["N", 0.3333, 1.0, 0.1313], ["N", 0.1667, 0.1667, 0.1313], ["N", 0.3333, 0.5, 0.1313], ["N", 0.5, 0.8333, 0.1313], ["N", 0.5, 0.3333, 0.1313], ["N", 0.6667, 0.6667, 0.1313], ["N", 0.8333, 1.0, 0.1313], ["N", 0.6667, 0.1667, 0.1313], ["N", 0.8333, 0.5, 0.1313], ["N", 0.0, 0.8333, 0.1313], ["N", 1.0, 0.3333, 0.1313], ["Ga", 0.1667, 0.6667, 0.1753], ["Ga", 0.3333, 1.0, 0.1753], ["Ga", 0.1667, 0.1667, 0.1753], ["Ga", 0.3333, 0.5, 0.1753], ["Ga", 0.5, 0.8333, 0.1753], ["Ga", 0.5, 0.3333, 0.1753], ["Ga", 0.6667, 0.6667, 0.1753], ["Ga", 0.8333, 1.0, 0.1753], ["Ga", 0.6667, 0.1667, 0.1753], ["Ga", 0.8333, 0.5, 0.1753], ["Ga", 0.0, 0.8333, 0.1753], ["Ga", 1.0, 0.3333, 0.1753], ["N", 0.0, 0.5, 0.1897], ["N", 0.1667, 0.8333, 0.1897], ["N", 0.0, 0.0, 0.1897], ["N", 0.1667, 0.3333, 0.1897], ["N", 0.3333, 0.6667, 0.1897], ["N", 0.3333, 0.1667, 0.1897], ["N", 0.5, 0.5, 0.1897], ["N", 0.6667, 0.8333, 0.1897], ["N", 0.5, 0.0, 0.1897], ["N", 0.6667, 0.3333, 0.1897], ["N", 0.8333, 0.6667, 0.1897], ["N", 0.8333, 0.1667, 0.1897], ["Ga", 0.0, 0.5, 0.2337], ["Ga", 0.1667, 0.8333, 0.2337], ["Ga", 0.0, 0.0, 0.2337], ["Ga", 0.1667, 0.3333, 0.2337], ["Ga", 0.3333, 0.6667, 0.2337], ["Ga", 0.3333, 0.1667, 0.2337], ["Ga", 0.5, 0.5, 0.2337], ["Ga", 0.6667, 0.8333, 0.2337], ["Ga", 0.5, 0.0, 0.2337], ["Ga", 0.6667, 0.3333, 0.2337], ["Ga", 0.8333, 0.6667, 0.2337], ["Ga", 0.8333, 0.1667, 0.2337], ["N", 0.1667, 0.6667, 0.2481], ["N", 0.3333, 1.0, 0.2481], ["N", 0.1667, 0.1667, 0.2481], ["N", 0.3333, 0.5, 0.2481], ["N", 0.5, 0.8333, 0.2481], ["N", 0.5, 0.3333, 0.2481], ["N", 0.6667, 0.6667, 0.2481], ["N", 0.8333, 1.0, 0.2481], ["N", 0.6667, 0.1667, 0.2481], ["N", 0.8333, 0.5, 0.2481], ["N", 0.0, 0.8333, 0.2481], ["N", 1.0, 0.3333, 0.2481], ["H", 0.3333, 1.0, 0.271], ["H", 0.1667, 0.1667, 0.271], ["H", 0.3333, 0.5, 0.271], ["H", 0.5, 0.8333, 0.271], ["H", 0.6667, 0.6667, 0.271], ["H", 0.6667, 0.1667, 0.271], ["H", 0.8333, 0.5, 0.271], ["H", 0.0, 0.8333, 0.271], ["H", 1.0, 0.3333, 0.271], ["Ti", 0.7371, 0.2477, 0.9309], ["Zr", 0.2783, 0.0238, 0.7586], ["O", 0.6547, 0.8076, 0.9596], ["Zr", 0.1825, 0.6415, 0.7059], ["N", 0.8419, 0.5487, 0.7766], ["N", 0.4403, 0.1619, 0.8528], ["N", 0.8544, 0.9026, 0.7228], ["N", 0.1851, 0.4837, 0.8467], ["Zr", 0.8475, 0.5049, 0.6996], ["Zr", 0.8672, 0.5581, 0.8241], ["N", 0.644, 0.871, 0.6742], ["O", 0.0258, 0.6925, 0.7202], ["O", 0.6436, 0.0328, 0.7202], ["O", 0.3299, 0.1736, 0.6736], ["O", 0.4797, 0.8491, 0.9023], ["O", 0.6449, 0.3837, 0.8211], ["Ti", 0.3535, 0.8332, 0.9374], ["N", 0.1559, 0.3255, 0.6753], ["O", 0.789, 0.6422, 0.7261], ["N", 0.4312, 0.4312, 0.739], ["Ti", 0.8613, 0.0984, 0.8762], ["O", 0.2829, 0.185, 0.9096], ["O", 0.9963, 0.0547, 0.8919], ["Zr", 0.1548, 0.9787, 0.9316], ["Zr", 0.6792, 0.6647, 0.9337], ["O", 0.9143, 0.2476, 0.8506], ["O", 0.0422, 0.254, 0.7892], ["O", 0.513, 0.6526, 0.8465], ["O", 0.6238, 0.0804, 0.8383], ["N", 0.7255, 0.8247, 0.9027], ["Zr", 0.5979, 0.3747, 0.8681], ["O", 0.4989, 0.7837, 0.7384], ["Zr", 0.892, 0.8496, 0.8751], ["O", 0.1461, 0.8604, 0.6682], ["Zr", 0.6338, 0.5024, 0.7516], ["Ti", 0.1217, 0.4471, 0.8052], ["O", 0.1176, 0.9434, 0.8544], ["N", 0.5173, 0.9751, 0.954], ["O", 0.3175, 0.4365, 0.7996], ["N", 0.6959, 0.3602, 0.733], ["O", 0.1437, 0.8238, 0.775], ["Ti", 0.8219, 0.012, 0.6958], ["N", 0.9521, 0.166, 0.7241], ["O", 0.8701, 0.4123, 0.9166], ["N", 0.002, 0.798, 0.9045], ["O", 0.8325, 0.4533, 0.8629], ["Zr", 0.5462, 0.8482, 0.8484], ["N", 0.83, 0.1516, 0.9543], ["Ti", 0.5809, 0.9473, 0.768], ["O", 0.9473, 0.9763, 0.6693], ["Zr", 0.255, 0.1476, 0.8653], ["O", 0.8329, 0.6554, 0.9572], ["O", 0.4817, 0.4877, 0.6719], ["O", 0.6909, 0.338, 0.6728], ["O", 0.2552, 0.522, 0.7225], ["Zr", 0.5047, 0.0541, 0.8824], ["O", 0.8499, 0.6567, 0.6699], ["O", 0.1165, 0.6264, 0.8973], ["Zr", 0.168, 0.7992, 0.8696], ["Zr", 0.9926, 0.6309, 0.9342], ["Zr", 0.3364, 0.3581, 0.6971], ["O", 0.0149, 0.522, 0.9643], ["O", 0.6461, 0.308, 0.9597], ["Zr", 0.5325, 0.1668, 0.8098], ["O", 0.3332, 0.1434, 0.961], ["O", 0.0194, 0.021, 0.9561], ["N", 0.3583, 0.8552, 0.8478], ["N", 0.5235, 0.82, 0.8011], ["N", 0.0179, 0.5042, 0.6762], ["O", 0.4212, 0.1273, 0.724], ["O", 0.3129, 0.8556, 0.7149], ["O", 0.0785, 0.6806, 0.8309], ["O", 0.8465, 0.1857, 0.6725], ["Ti", 0.2886, 0.9902, 0.6918], ["O", 0.9565, 0.4203, 0.7306], ["Ti", 0.6478, 0.9321, 0.928], ["O", 0.3331, 0.6851, 0.9577], ["O", 0.0113, 0.2811, 0.903], ["Ti", 0.2151, 0.235, 0.794], ["Ti", 0.5025, 0.86, 0.6973], ["O", 0.368, 0.1936, 0.7891], ["Zr", 0.8303, 0.1538, 0.8098], ["N", 0.4243, 0.9814, 0.7807], ["Ti", 0.004, 0.1812, 0.9382], ["Zr", 0.6051, 0.1831, 0.7057], ["Zr", 0.9584, 0.8314, 0.6966], ["Ti", 0.8316, 0.3697, 0.7629], ["O", 0.1661, 0.1954, 0.8313], ["N", 0.7781, 0.9868, 0.7788], ["N", 0.7877, 0.9597, 0.8427], ["Zr", 0.0043, 0.4273, 0.8783], ["O", 0.6005, 0.6305, 0.7794], ["O", 0.8981, 0.8285, 0.7783], ["N", 0.5805, 0.242, 0.9044], ["O", 0.1277, 0.0888, 0.7663], ["O", 0.8154, 0.7068, 0.8372], ["Zr", 0.2875, 0.7897, 0.8031], ["Ti", 0.3541, 0.487, 0.8419], ["Zr", 0.3948, 0.5868, 0.7594], ["O", 0.1396, 0.3097, 0.9596], ["O", 0.6089, 0.4967, 0.9046], ["Zr", 0.7336, 0.8045, 0.8038], ["O", 0.3042, 0.9497, 0.9028], ["N", 0.7131, 0.0922, 0.8997], ["Zr", 0.4759, 0.3051, 0.9359], ["N", 0.2268, 0.6021, 0.7814], ["O", 0.3431, 0.7098, 0.6735], ["N", 0.7019, 0.1856, 0.7801], ["O", 0.5128, 0.4879, 0.9582], ["O", 0.4794, 0.016, 0.6731], ["Ti", 0.9391, 0.0363, 0.7529], ["O", 0.9302, 0.4014, 0.804], ["Ti", 0.0053, 0.3142, 0.6964], ["O", 0.1516, 0.975, 0.7182], ["O", 0.4031, 0.3747, 0.8622], ["N", 0.1737, 0.826, 0.9552], ["Ti", 0.9568, 0.7202, 0.7597]]}, "structure_after_r2scan": {"lattice_angstrom": [[9.567, 5.524, 0.0], [-9.567, 5.524, 0.0], [0.0, 0.0, 44.453]], "sites_fractional": [["Ga", 0.003, 0.5034, 0.6335], ["Ga", 0.1626, 0.8353, 0.6276], ["Ga", 0.9955, 0.0029, 0.6287], ["Ga", 0.1666, 0.3377, 0.6337], ["Ga", 0.3356, 0.6741, 0.6318], ["Ga", 0.3324, 0.1709, 0.6299], ["Ga", 0.5004, 0.5034, 0.6312], ["Ga", 0.6646, 0.8413, 0.633], ["Ga", 0.4983, 0.0041, 0.6308], ["Ga", 0.6691, 0.3365, 0.6311], ["Ga", 0.8328, 0.6668, 0.629], ["Ga", 0.8365, 0.1733, 0.6298], ["N", 0.1669, 0.6694, 0.6168], ["N", 0.3325, 0.0038, 0.6161], ["N", 0.1651, 0.1704, 0.6168], ["N", 0.3334, 0.5053, 0.6177], ["N", 0.499, 0.8388, 0.6164], ["N", 0.5024, 0.3363, 0.6167], ["N", 0.6664, 0.673, 0.6179], ["N", 0.8299, 0.0042, 0.6157], ["N", 0.6665, 0.169, 0.6171], ["N", 0.8352, 0.5005, 0.6165], ["N", 0.9964, 0.8362, 0.6151], ["N", 0.0033, 0.3391, 0.6166], ["Ga", 0.1665, 0.6658, 0.5729], ["Ga", 0.3339, 0.0008, 0.5723], ["Ga", 0.1664, 0.1679, 0.5729], ["Ga", 0.3327, 0.5005, 0.5735], ["Ga", 0.4999, 0.8338, 0.5729], ["Ga", 0.5009, 0.334, 0.5728], ["Ga", 0.6662, 0.668, 0.5733], ["Ga", 0.832, 0.0001, 0.5724], ["Ga", 0.6667, 0.1669, 0.5729], ["Ga", 0.8342, 0.4995, 0.5728], ["Ga", 0.9992, 0.8337, 0.5717], ["Ga", 0.0013, 0.3347, 0.5731], ["N", 0.0, 0.5, 0.5584], ["N", 0.1667, 0.8333, 0.5584], ["N", 0.0, 0.0, 0.5584], ["N", 0.1667, 0.3333, 0.5584], ["N", 0.3333, 0.6667, 0.5584], ["N", 0.3333, 0.1667, 0.5584], ["N", 0.5, 0.5, 0.5584], ["N", 0.6667, 0.8333, 0.5584], ["N", 0.5, 0.0, 0.5584], ["N", 0.6667, 0.3333, 0.5584], ["N", 0.8333, 0.6667, 0.5584], ["N", 0.8333, 0.1667, 0.5584], ["Ga", 0.0, 0.5, 0.5143], ["Ga", 0.1667, 0.8333, 0.5143], ["Ga", 0.0, 0.0, 0.5143], ["Ga", 0.1667, 0.3333, 0.5143], ["Ga", 0.3333, 0.6667, 0.5143], ["Ga", 0.3333, 0.1667, 0.5143], ["Ga", 0.5, 0.5, 0.5143], ["Ga", 0.6667, 0.8333, 0.5143], ["Ga", 0.5, 0.0, 0.5143], ["Ga", 0.6667, 0.3333, 0.5143], ["Ga", 0.8333, 0.6667, 0.5143], ["Ga", 0.8333, 0.1667, 0.5143], ["N", 0.1667, 0.6667, 0.4999], ["N", 0.3333, 1.0, 0.4999], ["N", 0.1667, 0.1667, 0.4999], ["N", 0.3333, 0.5, 0.4999], ["N", 0.5, 0.8333, 0.4999], ["N", 0.5, 0.3333, 0.4999], ["N", 0.6667, 0.6667, 0.4999], ["N", 0.8333, 1.0, 0.4999], ["N", 0.6667, 0.1667, 0.4999], ["N", 0.8333, 0.5, 0.4999], ["N", 0.0, 0.8333, 0.4999], ["N", 1.0, 0.3333, 0.4999], ["Ga", 0.1667, 0.6667, 0.4559], ["Ga", 0.3333, 1.0, 0.4559], ["Ga", 0.1667, 0.1667, 0.4559], ["Ga", 0.3333, 0.5, 0.4559], ["Ga", 0.5, 0.8333, 0.4559], ["Ga", 0.5, 0.3333, 0.4559], ["Ga", 0.6667, 0.6667, 0.4559], ["Ga", 0.8333, 1.0, 0.4559], ["Ga", 0.6667, 0.1667, 0.4559], ["Ga", 0.8333, 0.5, 0.4559], ["Ga", 0.0, 0.8333, 0.4559], ["Ga", 1.0, 0.3333, 0.4559], ["N", 0.0, 0.5, 0.4415], ["N", 0.1667, 0.8333, 0.4415], ["N", 0.0, 0.0, 0.4415], ["N", 0.1667, 0.3333, 0.4415], ["N", 0.3333, 0.6667, 0.4415], ["N", 0.3333, 0.1667, 0.4415], ["N", 0.5, 0.5, 0.4415], ["N", 0.6667, 0.8333, 0.4415], ["N", 0.5, 0.0, 0.4415], ["N", 0.6667, 0.3333, 0.4415], ["N", 0.8333, 0.6667, 0.4415], ["N", 0.8333, 0.1667, 0.4415], ["Ga", 0.0, 0.5, 0.3975], ["Ga", 0.1667, 0.8333, 0.3975], ["Ga", 0.0, 0.0, 0.3975], ["Ga", 0.1667, 0.3333, 0.3975], ["Ga", 0.3333, 0.6667, 0.3975], ["Ga", 0.3333, 0.1667, 0.3975], ["Ga", 0.5, 0.5, 0.3975], ["Ga", 0.6667, 0.8333, 0.3975], ["Ga", 0.5, 0.0, 0.3975], ["Ga", 0.6667, 0.3333, 0.3975], ["Ga", 0.8333, 0.6667, 0.3975], ["Ga", 0.8333, 0.1667, 0.3975], ["N", 0.1667, 0.6667, 0.3831], ["N", 0.3333, 1.0, 0.3831], ["N", 0.1667, 0.1667, 0.3831], ["N", 0.3333, 0.5, 0.3831], ["N", 0.5, 0.8333, 0.3831], ["N", 0.5, 0.3333, 0.3831], ["N", 0.6667, 0.6667, 0.3831], ["N", 0.8333, 1.0, 0.3831], ["N", 0.6667, 0.1667, 0.3831], ["N", 0.8333, 0.5, 0.3831], ["N", 0.0, 0.8333, 0.3831], ["N", 1.0, 0.3333, 0.3831], ["H", 0.3333, 1.0, 0.3601], ["H", 0.1667, 0.1667, 0.3601], ["H", 0.3333, 0.5, 0.3601], ["H", 0.5, 0.8333, 0.3601], ["H", 0.6667, 0.6667, 0.3601], ["H", 0.6667, 0.1667, 0.3601], ["H", 0.8333, 0.5, 0.3601], ["H", 0.0, 0.8333, 0.3601], ["H", 1.0, 0.3333, 0.3601], ["Ga", 0.0034, 0.4972, 0.0041], ["Ga", 0.1709, 0.8278, 0.9987], ["Ga", 0.0021, 0.9988, 0.9993], ["Ga", 0.1652, 0.3296, 0.0009], ["Ga", 0.3331, 0.6652, 0.9991], ["Ga", 0.3328, 0.1582, 0.0026], ["Ga", 0.4997, 0.4959, 0.0007], ["Ga", 0.6647, 0.8285, 0.0013], ["Ga", 0.504, 0.9949, 0.9972], ["Ga", 0.6667, 0.328, 0.0019], ["Ga", 0.8349, 0.6616, 0.0009], ["Ga", 0.8334, 0.1625, 0.9977], ["N", 0.1709, 0.6663, 0.0161], ["N", 0.3374, 0.9934, 0.0145], ["N", 0.1673, 0.1632, 0.015], ["N", 0.3335, 0.4979, 0.0135], ["N", 0.5003, 0.8295, 0.0147], ["N", 0.4995, 0.3295, 0.015], ["N", 0.6679, 0.6623, 0.0146], ["N", 0.8345, 0.9962, 0.0136], ["N", 0.6678, 0.1611, 0.014], ["N", 0.8316, 0.4957, 0.0155], ["N", 0.0025, 0.8314, 0.0132], ["N", 0.9979, 0.3262, 0.0153], ["Ga", 0.1684, 0.668, 0.0589], ["Ga", 0.3343, 0.9981, 0.058], ["Ga", 0.1664, 0.1662, 0.0586], ["Ga", 0.3331, 0.5004, 0.058], ["Ga", 0.4995, 0.8333, 0.0581], ["Ga", 0.5, 0.333, 0.0588], ["Ga", 0.667, 0.6664, 0.0585], ["Ga", 0.8338, 0.0002, 0.0578], ["Ga", 0.6666, 0.1647, 0.0579], ["Ga", 0.8327, 0.4996, 0.059], ["Ga", 0.0011, 0.8337, 0.0577], ["Ga", 0.9991, 0.3314, 0.0587], ["N", 0.0, 0.5, 0.0728], ["N", 0.1667, 0.8333, 0.0728], ["N", 0.0, 0.0, 0.0728], ["N", 0.1667, 0.3333, 0.0728], ["N", 0.3333, 0.6667, 0.0728], ["N", 0.3333, 0.1667, 0.0728], ["N", 0.5, 0.5, 0.0728], ["N", 0.6667, 0.8333, 0.0728], ["N", 0.5, 0.0, 0.0728], ["N", 0.6667, 0.3333, 0.0728], ["N", 0.8333, 0.6667, 0.0728], ["N", 0.8333, 0.1667, 0.0728], ["Ga", 0.0, 0.5, 0.1169], ["Ga", 0.1667, 0.8333, 0.1169], ["Ga", 0.0, 0.0, 0.1169], ["Ga", 0.1667, 0.3333, 0.1169], ["Ga", 0.3333, 0.6667, 0.1169], ["Ga", 0.3333, 0.1667, 0.1169], ["Ga", 0.5, 0.5, 0.1169], ["Ga", 0.6667, 0.8333, 0.1169], ["Ga", 0.5, 0.0, 0.1169], ["Ga", 0.6667, 0.3333, 0.1169], ["Ga", 0.8333, 0.6667, 0.1169], ["Ga", 0.8333, 0.1667, 0.1169], ["N", 0.1667, 0.6667, 0.1313], ["N", 0.3333, 1.0, 0.1313], ["N", 0.1667, 0.1667, 0.1313], ["N", 0.3333, 0.5, 0.1313], ["N", 0.5, 0.8333, 0.1313], ["N", 0.5, 0.3333, 0.1313], ["N", 0.6667, 0.6667, 0.1313], ["N", 0.8333, 1.0, 0.1313], ["N", 0.6667, 0.1667, 0.1313], ["N", 0.8333, 0.5, 0.1313], ["N", 0.0, 0.8333, 0.1313], ["N", 1.0, 0.3333, 0.1313], ["Ga", 0.1667, 0.6667, 0.1753], ["Ga", 0.3333, 1.0, 0.1753], ["Ga", 0.1667, 0.1667, 0.1753], ["Ga", 0.3333, 0.5, 0.1753], ["Ga", 0.5, 0.8333, 0.1753], ["Ga", 0.5, 0.3333, 0.1753], ["Ga", 0.6667, 0.6667, 0.1753], ["Ga", 0.8333, 1.0, 0.1753], ["Ga", 0.6667, 0.1667, 0.1753], ["Ga", 0.8333, 0.5, 0.1753], ["Ga", 0.0, 0.8333, 0.1753], ["Ga", 1.0, 0.3333, 0.1753], ["N", 0.0, 0.5, 0.1897], ["N", 0.1667, 0.8333, 0.1897], ["N", 0.0, 0.0, 0.1897], ["N", 0.1667, 0.3333, 0.1897], ["N", 0.3333, 0.6667, 0.1897], ["N", 0.3333, 0.1667, 0.1897], ["N", 0.5, 0.5, 0.1897], ["N", 0.6667, 0.8333, 0.1897], ["N", 0.5, 0.0, 0.1897], ["N", 0.6667, 0.3333, 0.1897], ["N", 0.8333, 0.6667, 0.1897], ["N", 0.8333, 0.1667, 0.1897], ["Ga", 0.0, 0.5, 0.2337], ["Ga", 0.1667, 0.8333, 0.2337], ["Ga", 0.0, 0.0, 0.2337], ["Ga", 0.1667, 0.3333, 0.2337], ["Ga", 0.3333, 0.6667, 0.2337], ["Ga", 0.3333, 0.1667, 0.2337], ["Ga", 0.5, 0.5, 0.2337], ["Ga", 0.6667, 0.8333, 0.2337], ["Ga", 0.5, 0.0, 0.2337], ["Ga", 0.6667, 0.3333, 0.2337], ["Ga", 0.8333, 0.6667, 0.2337], ["Ga", 0.8333, 0.1667, 0.2337], ["N", 0.1667, 0.6667, 0.2481], ["N", 0.3333, 1.0, 0.2481], ["N", 0.1667, 0.1667, 0.2481], ["N", 0.3333, 0.5, 0.2481], ["N", 0.5, 0.8333, 0.2481], ["N", 0.5, 0.3333, 0.2481], ["N", 0.6667, 0.6667, 0.2481], ["N", 0.8333, 1.0, 0.2481], ["N", 0.6667, 0.1667, 0.2481], ["N", 0.8333, 0.5, 0.2481], ["N", 0.0, 0.8333, 0.2481], ["N", 1.0, 0.3333, 0.2481], ["H", 0.3333, 1.0, 0.271], ["H", 0.1667, 0.1667, 0.271], ["H", 0.3333, 0.5, 0.271], ["H", 0.5, 0.8333, 0.271], ["H", 0.6667, 0.6667, 0.271], ["H", 0.6667, 0.1667, 0.271], ["H", 0.8333, 0.5, 0.271], ["H", 0.0, 0.8333, 0.271], ["H", 1.0, 0.3333, 0.271], ["Ti", 0.7378, 0.2487, 0.9309], ["Zr", 0.2753, 0.027, 0.7587], ["O", 0.6514, 0.8039, 0.9598], ["Zr", 0.1833, 0.6551, 0.7035], ["N", 0.8412, 0.5543, 0.7769], ["N", 0.442, 0.1681, 0.8534], ["N", 0.8529, 0.9058, 0.7231], ["N", 0.1872, 0.4854, 0.848], ["Zr", 0.8435, 0.5045, 0.7005], ["Zr", 0.8657, 0.5609, 0.8244], ["N", 0.6476, 0.878, 0.6743], ["O", 0.0238, 0.6916, 0.7205], ["O", 0.6415, 0.0405, 0.7203], ["O", 0.3271, 0.1673, 0.6719], ["O", 0.4831, 0.8503, 0.902], ["O", 0.6445, 0.3885, 0.8214], ["Ti", 0.3557, 0.8335, 0.9372], ["N", 0.1694, 0.3373, 0.6765], ["O", 0.7904, 0.6483, 0.7262], ["N", 0.4281, 0.4437, 0.7379], ["Ti", 0.8642, 0.1033, 0.8759], ["O", 0.2845, 0.1873, 0.9097], ["O", 0.997, 0.0595, 0.8924], ["Zr", 0.1582, 0.9819, 0.932], ["Zr", 0.6803, 0.6631, 0.9342], ["O", 0.9163, 0.2534, 0.8506], ["O", 0.0393, 0.2574, 0.79], ["O", 0.5208, 0.6609, 0.8457], ["O", 0.623, 0.0858, 0.8385], ["N", 0.7278, 0.8272, 0.9041], ["Zr", 0.5992, 0.3781, 0.8682], ["O", 0.5023, 0.7913, 0.7382], ["Zr", 0.8961, 0.8534, 0.8758], ["O", 0.147, 0.8496, 0.6689], ["Zr", 0.6272, 0.5102, 0.7516], ["Ti", 0.1175, 0.449, 0.807], ["O", 0.1195, 0.9467, 0.8558], ["N", 0.5158, 0.975, 0.9541], ["O", 0.316, 0.4375, 0.8001], ["N", 0.6855, 0.3659, 0.7338], ["O", 0.1424, 0.8285, 0.7755], ["Ti", 0.8286, 0.0166, 0.6952], ["N", 0.9548, 0.17, 0.7241], ["O", 0.8689, 0.414, 0.9171], ["N", 0.001, 0.8001, 0.9057], ["O", 0.8307, 0.4557, 0.8633], ["Zr", 0.5451, 0.8518, 0.8487], ["N", 0.8319, 0.15, 0.9542], ["Ti", 0.5807, 0.9533, 0.7683], ["O", 0.9496, 0.9755, 0.6694], ["Zr", 0.2555, 0.1536, 0.8652], ["O", 0.833, 0.654, 0.958], ["O", 0.4887, 0.478, 0.6718], ["O", 0.6916, 0.3369, 0.6733], ["O", 0.2407, 0.5431, 0.7262], ["Zr", 0.5067, 0.0573, 0.8826], ["O", 0.8492, 0.6564, 0.6701], ["O", 0.1179, 0.6292, 0.8982], ["Zr", 0.1689, 0.8007, 0.8702], ["Zr", 0.9957, 0.6336, 0.9348], ["Zr", 0.3425, 0.3462, 0.6966], ["O", 0.0126, 0.5199, 0.9646], ["O", 0.6464, 0.3066, 0.9601], ["Zr", 0.5271, 0.1712, 0.8099], ["O", 0.334, 0.1445, 0.9613], ["O", 0.0219, 0.0209, 0.9565], ["N", 0.3581, 0.8598, 0.8481], ["N", 0.5183, 0.824, 0.801], ["N", 0.016, 0.5038, 0.6763], ["O", 0.4111, 0.1403, 0.7232], ["O", 0.318, 0.8673, 0.7157], ["O", 0.0774, 0.681, 0.8319], ["O", 0.8605, 0.1906, 0.6718], ["Ti", 0.2858, 0.9899, 0.6917], ["O", 0.9343, 0.4062, 0.7297], ["Ti", 0.6517, 0.9291, 0.9271], ["O", 0.3314, 0.6845, 0.958], ["O", 0.0121, 0.2865, 0.9037], ["Ti", 0.2093, 0.2377, 0.7943], ["Ti", 0.5082, 0.8684, 0.6976], ["O", 0.3641, 0.196, 0.7895], ["Zr", 0.8257, 0.1579, 0.8103], ["N", 0.4226, 0.9873, 0.7804], ["Ti", 0.0058, 0.1826, 0.938], ["Zr", 0.5981, 0.1884, 0.707], ["Zr", 0.9549, 0.829, 0.6974], ["Ti", 0.8233, 0.3703, 0.7633], ["O", 0.1581, 0.1901, 0.8312], ["N", 0.776, 0.991, 0.7794], ["N", 0.7857, 0.9635, 0.8432], ["Zr", 0.004, 0.4305, 0.879], ["O", 0.5965, 0.635, 0.7803], ["O", 0.8982, 0.8342, 0.7792], ["N", 0.582, 0.2431, 0.905], ["O", 0.1261, 0.0937, 0.7658], ["O", 0.8169, 0.7115, 0.8379], ["Zr", 0.2867, 0.7949, 0.8035], ["Ti", 0.3586, 0.4943, 0.8414], ["Zr", 0.391, 0.5983, 0.76], ["O", 0.1417, 0.3086, 0.9599], ["O", 0.6071, 0.4963, 0.9051], ["Zr", 0.7328, 0.8073, 0.8046], ["O", 0.3063, 0.949, 0.9035], ["N", 0.7148, 0.0926, 0.8995], ["Zr", 0.4772, 0.3057, 0.9362], ["N", 0.2266, 0.6046, 0.7845], ["O", 0.3488, 0.7198, 0.673], ["N", 0.6973, 0.1879, 0.7803], ["O", 0.515, 0.4883, 0.9589], ["O", 0.4796, 0.0216, 0.6733], ["Ti", 0.9368, 0.0398, 0.7533], ["O", 0.9259, 0.4041, 0.804], ["Ti", 0.0096, 0.3191, 0.6965], ["O", 0.1463, 0.9728, 0.7179], ["O", 0.4023, 0.3791, 0.862], ["N", 0.1756, 0.8276, 0.9554], ["Ti", 0.9543, 0.724, 0.7603]]}, "definitions": "The barrier for holes is the channel's valence edge less the insulator's, and that for electrons is the insulator's conduction edge less the channel's. By our own rule, the glass's valence edge passes over one filled level for every 20 anions, which in oxides usually puts it 0.2 to 0.7 eV under the highest, and with nitrogen can put it further. Its conduction edge passes over up to as many empty levels that are spread over fewer than ten atoms.", "run_times": ["r²SCAN and HSE06 on the channel's crystal (4 atoms): 11 s on 16 vCPUs (Intel Xeon).", "melt, quench and vibrations of the glass with PET-MAD, 6 runs (104 atoms): 2,060 to 2,175 s each on 4 vCPUs (AMD EPYC).", "r²SCAN relaxation of the glass in the DFT code, 6 runs (104 atoms): 117 to 551 s each on 16 vCPUs (AMD EPYC, Intel Xeon).", "levels of the glass in the DFT code, once with HSE06 and twice with dielectric-dependent PBE0, 6 runs (104 atoms): 283 to 658 s each on 16 vCPUs (AMD EPYC, Intel Xeon).", "melt and quench of the insulator on the channel with PET-MAD, 10 runs (285 atoms): 1,115 to 1,453 s each on 16 vCPUs (AMD EPYC, Intel Xeon).", "r²SCAN relaxation of the stack in the DFT code, 10 runs (375 atoms): 290 to 982 s each on 16 vCPUs (AMD EPYC, Intel Xeon)."]}